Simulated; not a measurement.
{"formula": "AgFe2Mo3O12", "space_group": "P-1", "property": "refractive index and optical absorption", "method": {"name": "r²SCAN+U by independent particles, moved to HSE06's gap, without excitons, local fields, phonons or spin–orbit coupling", "program": "dft", "known_error": "We have no test on magnets, and in our tests on 54 other crystals with direct gaps over 1.2 eV, it missed the refractive index measured below the gap by 3% on average."}, "notes": ["Those differ slightly, which adds to the error of any difference between the runs, and can by itself fail a check.", "In a magnet one shift for all transitions is crude, and those within an ion's own shell, which colour many such crystals, are missing.", "The onsets share the error of HSE06's gap. In our tests on 44 magnetic insulators of 3d metals, HSE06 missed the measured gap, mostly an edge of absorption, by 0.7 eV on average, and was usually too wide.", "The remaining notes are on the crystal's structure and ground state.", "In our tests on oxides, the gap in r²SCAN with a U missed measured ones by 0.5 eV on average, and was about as often too wide as too narrow.", "r²SCAN+U can choose the wrong magnetic order, or give one to a crystal that really has none."], "caution": "Some of these results are doubtful; see the notes after them.", "structure": {"cell": {"a": 6.914, "b": 6.946, "c": 10.985, "alpha": 83.5, "beta": 81.46, "gamma": 81.69}, "sites": [["Ag", "2i", 0.0916, 0.352, 0.2831], ["Fe", "2i", 0.2717, 0.2702, 0.6063], ["Fe", "2i", 0.3233, 0.6832, 0.9939], ["Mo", "2i", 0.2063, 0.2197, 0.9523], ["Mo", "2i", 0.2166, 0.7856, 0.3166], ["Mo", "2i", 0.3979, 0.7386, 0.6455], ["O", "2i", 0.0066, 0.717, 0.4193], ["O", "2i", 0.0313, 0.7073, 0.9709], ["O", "2i", 0.1726, 0.0301, 0.2644], ["O", "2i", 0.2026, 0.2367, 0.79], ["O", "2i", 0.2394, 0.5622, 0.6266], ["O", "2i", 0.2503, 0.6413, 0.1901], ["O", "2i", 0.2873, 0.9793, 1.0011], ["O", "2i", 0.2986, 0.9802, 0.5988], ["O", "2i", 0.3493, 0.3197, 0.4217], ["O", "2i", 0.3759, 0.3725, 0.987], ["O", "2i", 0.4045, 0.7267, 0.8026], ["O", "2i", 0.4358, 0.7459, 0.3911]], "relaxed_in": "r²SCAN+U (U = 2.5 eV on Fe and 2.7 eV on Mo)", "starting_structure": "a calculated one from the Materials Project"}, "values": {"refractive_index_at_long_wavelengths": 2.21, "electronic_permittivity": 4.9, "refractive_index_at_589_nm": 2.21, "refractive_index_at_589_nm_by_polarisation": {"at 19° from c": 2.11, "at 24° from b": 2.24, "at 36° from a": 2.28}, "birefringence_at_long_wavelengths": 0.117, "birefringence_at_589_nm": 0.169, "abbe_number": null, "onset_of_direct_absorption_at_1_per_μm_eV": 1.23, "onset_above_band_gap_eV": 0.04, "onset_of_direct_absorption_at_10_per_μm_eV": 3.99, "direct_absorption_at_589_nm_per_μm": 0.53, "efficiency_of_an_ideal_solar_cell_0.5_μm_thick_by_direct_absorption_percent": 15.6}, "ground_state": {"method": "r²SCAN+U", "program": "dft", "energy_above_hull_meV_per_atom": 19, "magnetic_order": "antiferromagnetic"}, "notes_on_the_results": {"notes": ["Every transition is moved up by 0.43 eV, which makes the least direct gap 1.19 eV, as in HSE06. That is also its band gap.", "The transition across r²SCAN+U's least direct gap is forbidden or nearly so: its Kane energy 2|p|²/m is under 0.01 eV. No transition at that point up to 3.0 eV higher has a mean Kane energy of 1 eV.", "Some polarisation reaches 1 per μm at 1.21 eV, but from 2.11 to 2.56 eV none does, and only at 2.64 eV do they all. The first polarisation lies at 26° from b and the last at 52° from c, 40° apart. In between, the strongest absorption falls back to 0.00 per μm, at 2.28 eV.", "Up to 8 eV, the mean ε₂, smoothed, has peaks of 1.5 at 1.3 eV, 0.18 at 2.0 eV, 1.1 at 3.0 eV and 5.3 at 6.0 eV.", "Light of 589 nm lies above the direct gap, so the index there is the real part of a complex one, which we haven't tested and which can change fast with the wavelength. The mean index rises by 0.1517 from 656 to 486 nm, for an Abbe number of 8.0, which doesn't count, since the crystal absorbs at or near those wavelengths.", "Sunlight (AM1.5G) offers 40.4 mA/cm² above the band gap of 1.19 eV, of which a film 500 nm thick on a mirror, with no reflection at its front, absorbs 19.3. With only the radiative loss of a perfect absorber with that gap, a film's efficiency would be 15.6%.", "A weaker band lies below the main absorption, and the onset at 1 per μm may be either's."]}, "run_times": {"this_property": ["HSE06 single point with band energies (72 atoms, 6 k-points, bands at 2 k-points, spin-polarised): 7.8 min on 32 vCPUs (Intel Xeon).", "PBEsol+U single point, 2 runs (72 atoms, 4 k-points, spin-polarised): 76 to 84 s each on 4 vCPUs.", "PBEsol+U search for the lowest filling of the orbitals (72 atoms, 4 k-points, spin-polarised, light settings): 57 s on one H100 GPU.", "HSE06 single point with band energies (72 atoms, 6 k-points, bands at 2 k-points, spin-polarised): 93 min on 32 vCPUs (AMD EPYC).", "r²SCAN+U single point with independent-particle optics (72 atoms, 48 k-points, 317 empty bands, spin-polarised): 1.7 h on 32 vCPUs (AMD EPYC).", "r²SCAN+U single point with independent-particle optics (72 atoms, 48 k-points, 1 k-point for the optics, 192 empty bands, spin-polarised): 40 min on 16 vCPUs (AMD EPYC).", "Together these used 118 vCPU-hours and 57 s of an H100."]}}